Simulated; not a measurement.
{"property": "charge levels of a point defect", "host": "zinc-blende GaP", "formula": "GaP", "space_group": "F-43m", "defect": "Si on a site of Ga", "symbol": "Si_Ga", "method": "The defects' values and the gaps are calculated by DFT, and not measured. The main ones are the hybrid HSE06's, with r²SCAN's beside them where those were obtained. The program is the DFT code, a plane-wave PAW code, at 420 eV, with one mean-value k-point in each supercell. In every functional the cell is held at r²SCAN's lattice, and the host's sites and the distances between them are r²SCAN's. At each charge r²SCAN relaxed many starts in the small cell (sites, bonds made or broken, spins and random moves), and the best of those in the main cell. HSE06 then relaxed the best few at the charges that might be stable, with further starts where a carrier might settle on one atom. In the main cell the lowest states' energies add r²SCAN's change from that k-point to a 2×2×2 mesh. Charged cells have Kumagai and Oba's correction (Phys. Rev. B 89, 195205), by our own code, with the static permittivity. Band edges are the perfect crystal's in the same functional, a hybrid's from a coarse mesh plus r²SCAN's change to a fine one, and they aren't shifted to the measured gap. As a check of the size, r²SCAN's lowest structures were relaxed again in the large cell. There is no spin–orbit coupling, dispersion term or vibrational energy. Each run's spin is collinear and fixed. Open shells with no net spin were tried only on dangling bonds in a covalent crystal, or where some moments had turned over by themselves. Holes on separate anions were mostly tried only with parallel spins, so their net spin is undecided.", "known_error": "Against 60 measured levels of pairs, most of them in Si and none a deep one in an oxide, this method's HSE06 missed by 0.09 eV on average and by at most 0.42, so close levels or spins may be in the wrong order, and 14 of the 60 came out metastable or at or beyond a band's edge. Against 18 measured binding energies HSE06 missed by 0.21 eV on average and by at most 0.74, nearly always binding too strongly. Other functionals' values weren't checked against measurements. Levels in wide-gap oxides and nitrides are probably less sure, since they move with the share of exact exchange. The large cell moved about 95% of r²SCAN's levels and bindings by 0.09 eV or less, though it tends to move a layered host's further. Searching 61 defects again, with three times the random moves, found a lower state in HSE06 for 5 of them, by 0.2 to 0.5 eV, and at 7 of 183 stable charges.", "definitions": "Each charge has the lowest sites, shape and spin that were found for it, so a level may join states on unlike sites. Levels are thermodynamic. Stable charges, structures and unlabelled values are HSE06's. A level at or just beyond an edge is of a localised state, and may lie inside the real gap, above all where HSE06's is too narrow. Another functional's values are for the same charges, from its own valence band, and may lie outside its own gap. They're left out where no such state was obtained in it, or its lowest isn't counted. A state isn't counted if a carrier has over 30% of its weight spread on the far half of the atoms, so shallow, hydrogen-like levels are missing, and such a donor or acceptor shows as charged across the gap. Nor is one in which the host breaks down at an extreme charge, by joining its anions with more holes than the parts bring or by further atoms leaving their sites, though most that have a milder charge's shape do count, as do most pairs with v_O at +2. Such states weren't searched in full. A state's energy is its cell's less the perfect cell's, with its electrons exchanged at the valence band's top and no reservoir for its atoms. Its nearest atoms are in Å from its middle. An atom's moment is the spin in its share of the cell, which can be a neighbour's dangling bond's. A small v is a vacancy.", "notes_with_values_in_HSE06_unless_they_name_another_method": [], "band_gap_eV": {"HSE06": 2.24, "r2SCAN": 1.84}, "stable_charges_in_HSE06": [1], "charge_transition_levels": [], "states": [{"method": "HSE06, with r²SCAN's change to the finer mesh in its energy", "charge": 1, "stable_for_fermi_levels_eV": [0.0, 2.24], "net_spin_μB": 0, "structure": "One Si lies on a 4-fold site of Ga, with 4 P at 2.28 Å.", "energy_eV": {"HSE06": 3146.933}, "of_which_Kumagai_Oba_correction_eV": 0.098, "nearest_atoms": ["Si 0.00 0.00 0.00", "P -1.32 1.32 -1.32", "P -1.32 -1.32 1.32", "P 1.32 1.32 1.32", "P 1.32 -1.32 -1.32"]}, {"method": "HSE06, with r²SCAN's change to the finer mesh in its energy", "charge": 0, "stable_for_fermi_levels_eV": null, "net_spin_μB": 1, "structure": "One Si lies on a 4-fold site of Ga, with 4 P at 2.28 to 2.30 Å. No atom near it has a moment of 0.1 μB.", "energy_eV": {"HSE06": 3149.185}, "of_which_Kumagai_Oba_correction_eV": 0}, {"method": "HSE06, with r²SCAN's change to the finer mesh in its energy", "charge": -1, "stable_for_fermi_levels_eV": null, "net_spin_μB": 0, "structure": "One Si lies between the sites, with 3 P at 2.28 Å and 3 Ga at 2.95 Å. A 4-fold site of Ga is empty, 1.21 Å from the Si.", "energy_eV": {"HSE06": 3151.61}, "of_which_Kumagai_Oba_correction_eV": 0.114}], "search": {"charges_tried": [-3, -2, -1, 0, 1, 2, 3], "r2SCAN_relaxations_in_the_small_cell": 367, "r2SCAN_relaxations_in_the_main_cell": 20, "HSE06_relaxations": 4}, "host_crystal": {"lattice": "relaxed in r²SCAN", "primitive_cell_Å": ["2.7255 -2.7255 0.0000", "-2.7255 0.0000 -2.7255", "2.7255 2.7255 0.0000"], "atoms_Å": ["Ga 0.0000 0.0000 0.0000", "P 1.3628 -1.3628 -1.3627"], "static_permittivity_in_r2SCAN_xx_yy_zz": [11.4, 11.4, 11.4], "supercells": {"small": {"atoms": 64, "nearest_image_Å": 10.9}, "main": {"atoms": 216, "nearest_image_Å": 16.4, "matrix": [[-3, -6, -3], [-3, 0, 3], [-3, 0, -3]], "k_point": [0.23, -0.23, -0.25]}, "large": {"atoms": 512, "nearest_image_Å": 21.8}}}, "run_times": ["search of many r²SCAN relaxations, four at a time, in the small cell, 7 runs (64 atoms): 414 to 1,613 s each on 16 vCPUs (AMD EPYC).", "r²SCAN relaxation, in the main cell, 21 runs: 4 to 9 s each on one H100.", "HSE06 band edges, in the primitive cell (2 atoms): 6 s on 32 vCPUs (AMD EPYC).", "r²SCAN band edges, in the primitive cell, 2 runs (2 atoms): 5 to 24 s each on 32 vCPUs (AMD EPYC).", "HSE06 relaxation, in the main cell, 5 runs: 10 to 25 s each on one H100.", "r²SCAN single point, in the main cell on 2×2×2 k-points, 9 runs: 7 to 13 s each on one H100.", "r²SCAN single point, in the main cell, 4 runs: 4 to 6 s each on one H100.", "r²SCAN relaxation, in the large cell, 4 runs: 11 to 34 s each on one H100."]}